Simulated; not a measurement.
{"formula": "Cs4H2BrF", "space_group": "Imma", "property": "band gap", "method": {"name": "HSE06, without phonons or spin–orbit coupling, but for the values that name the coupling", "program": "dft"}, "notes": ["HSE06's band edges were sought on its k-mesh, at points where the ground state's bands lie at or near their edges, and where its own levels pointed to a narrower gap. So a place that symmetry doesn't fix is usually taken from those bands, and is only rough.", "Coordinates of k are in the reciprocal axes of the conventional cell."], "structure": {"cell": {"a": 9.086, "b": 9.213, "c": 13.036}, "sites": [["Cs", "8h", 0, 0.0304, 0.2673], ["Cs", "8i", 0.2597, 0.25, 0.0136], ["H", "4a", 0, 0, 0], ["H", "4c", 0.25, 0.25, 0.25], ["Br", "4d", 0.25, 0.25, 0.75], ["F", "4b", 0, 0, 0.5]], "relaxed_in": "r²SCAN+rVV10", "starting_structure": "a calculated one from the Alexandria database"}, "values": {"band_gap_eV": 4.08, "gap_type": "indirect", "valence_top_at": "zone-boundary point k = (0.5, 0, 0.5)", "conduction_bottom_at": "zone-boundary point k = (0, 0.5, 0.5)", "least_direct_gap_eV": 4.16, "least_direct_gap_at": "near k = (0, 0.43, 0.43)", "band_gap_with_spin_orbit_eV": 4.08}, "ground_state": {"method": "r²SCAN+rVV10", "program": "dft", "energy_above_hull_meV_per_atom": 64, "band_gap_eV": 3.42, "magnetic_order": "none"}, "notes_on_the_results": {"notes": ["Spin–orbit coupling doesn't change the gap in r²SCAN on this structure, and so is taken not to change HSE06's."], "on_the_method": {"known_error": "In our tests on ten ionic halides to which it gave 4 to 6 eV, HSE06 was 1.1 to 2.6 eV narrower than the measured band gap."}}, "run_times": {"this_property": ["HSE06 single point with band energies (16 atoms, 2×2×2 k-mesh, bands at 3 k-points): 12 s on 16 vCPUs (Intel Xeon).", "r²SCAN single point, 2 runs (16 atoms): 9 s (16 k-points) and 18 s (72 k-points) on 4 vCPUs (Intel Xeon).", "r²SCAN single point with band energies, 2 runs (16 atoms, 16 k-points): 14 s (bands at 57 k-points) and 17 s (bands at 45 k-points) on 16 vCPUs (Intel Xeon).", "r²SCAN single point with band energies (16 atoms, 16 k-points, bands at 11 k-points): 15 s on 4 vCPUs (Intel Xeon).", "r²SCAN+SOC single point with band energies (16 atoms, 16 k-points, with a search for the band edges over many further k-points): 32 s on 16 vCPUs (Intel Xeon).", "Together these used 23 vCPU-minutes.", "Of these, the runs added for a study of the band edges with spin–orbit coupling (methods run: r²SCAN, r²SCAN+SOC) used 20 vCPU-minutes.", "A calculation may also rest on runs that weren't added for it."]}}